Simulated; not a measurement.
{"formula": "K3Tl(SeO4)2", "space_group": "P-3m1", "property": "effective masses", "method": {"name": "r²SCAN without spin–orbit coupling or phonons, as the bare bands' conductivity masses, averaged over each edge's carriers at 300 K", "program": "The DFT code and BoltzTraP2 26.3.1", "known_error": "We have no test on bands as narrow as its holes', whose masses depend strongly on the functional, and whose real carriers often hop as small polarons, while in our tests the electrons' masses of 12 semiconductors were 8% off HSE06's."}, "notes": ["A carrier's mass is the harmonic mean over directions.", "The distance to the next band is the least at one k-point, among the states within 0.1 eV of the edge.", "Spin–orbit coupling on its heavy atoms can change the masses markedly.", "The remaining notes are on the crystal's structure and ground state.", "The gap in r²SCAN is typically 20 to 30% too narrow, by our tests.", "With spin–orbit coupling a gap in r²SCAN is usually too narrow, so it needn't be nearer the real one than the gap without."], "values": {"electron_mass_mₑ": 0.57, "electron_masses_by_direction_mₑ": {"in the ab plane": 0.49, "along c": 0.91}, "electron_density_of_states_mass_mₑ": 0.58, "effective_density_of_conduction_states_at_300_K_per_cm3": 1.1e+19, "conduction_bottom_at": "A", "distance_to_the_next_conduction_band_eV": 1.34, "hole_mass_mₑ": 3.6, "hole_masses_by_direction_mₑ": {"in the ab plane": 2.6, "along c": 14}, "hole_density_of_states_mass_mₑ": 5.4, "effective_density_of_valence_states_at_300_K_per_cm3": 3.1e+20, "valence_top_at": "H", "distance_to_the_next_valence_band_eV": 0.51}, "structure": {"cell": {"a": 6.019, "c": 8.155}, "sites": [["K", "1a", 0, 0, 0], ["K", "2d", "1/3", "2/3", 0.3108], ["Tl", "1b", 0, 0, 0.5], ["Se", "2d", "1/3", "2/3", 0.803], ["O", "2d", "1/3", "2/3", 0.0029], ["O", "6i", 0.1848, 0.8152, 0.7306]], "relaxed_in": "r²SCAN", "starting_structure": "a calculated one, made by putting other elements into a structure from the Materials Project or the Crystallography Open Database and relaxing it with the learned potential PET-OMat"}, "ground_state": {"method": "r²SCAN", "program": "dft", "energy_above_hull_meV_per_atom": 35, "magnetic_order": "none"}, "run_times": {"this_property": ["r²SCAN single point with band energies, 2 runs (14 atoms, 36 k-points): 9 s (bands at 53 k-points) and 13 s (bands at 31 k-points) on 4 vCPUs.", "r²SCAN single point with band energies, 3 runs (14 atoms, 36 k-points): from 11 s (bands at 320 k-points) to 33 s (bands at 202 k-points) on 16 vCPUs (Intel Xeon), summing to 74 s.", "BoltzTraP2, band interpolation and Boltzmann transport (14 atoms, 2 bands, 246 irreducible k-points): 3 s on 4 vCPUs (AMD EPYC).", "Together these used 21 vCPU-minutes."]}}